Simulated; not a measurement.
{"step": "CH2CH* → C2H2* + H*", "face": "CoSi₂(110)", "about": "Part of a network of reactions for the thermal atomic layer deposition of CoSi2 on itself. The slab was cut from the crystal at rev-vdW-DF2's lattice (a = 5.349 Å), and is 7.6 Å thick, with its lowest 60% of atoms held and Co and Si outermost. In rev-vdW-DF2 its surface energy is 16% above that of the lowest face that was tried, (111), at chemical potentials midway between those of the film's equilibria with its two neighbouring solids. In rev-vdW-DF2's tests of this slab with Cl, CO and an adatom, a finer k-mesh than the energies' moved an energy of adsorption by up to 0.03 eV (1.8%), a wider cell (where the site was the same) by 0.02 eV (1.3%), and more held layers by 0.03 eV (1.8%), where the percentages are of those energies' mean size.", "method": "Plane-wave PAW DFT in our DFT code. rev-vdW-DF2 made the structures and vibrations, from starts that learned potentials proposed, and r²SCAN+rVV10, optB88-vdW and RPBE are single points on those structures. optB88-vdW is close kin to rev-vdW-DF2, so their agreement shows little, and RPBE has no dispersion, so it binds large fragments too weakly. A star marks what is adsorbed. Each fragment is alone in its cell on a clean face, where a film that grows is crowded and rough. Energies are electronic, with no zero-point energy unless they say so. The slab is Co30Si60, with its lowest 54 atoms held, in a cell of 1.21 nm² by 22.5 Å, with a dipole correction. Its k-mesh is 2×2 shifted for structures and 3×3 shifted for energies, which are extrapolated from a Gaussian smearing of 0.2 eV. Each energy had a search for lower electronic states. rev-vdW-DF2's also tested for a magnet, and the other methods have spin only where it found one. Wavenumbers are with the slab held still, so by the reduced mass the stretch of a bond to one of its atoms is too low, by up to about half where that atom is much the lighter. Reactants and products are each at their lowest found, and apart, from runs that aren't among those timed here. Atoms count as bonded within 1.22 times the sum of their covalent radii plus 0.1 Å, and hollows of different stacking aren't told apart.", "search": "The learned potential PET-MAD began 18 scans and 40 guesses with the bonds half made, and refined the lowest, which it also tried at 24 other places. Another learned potential climbed from 32 copies of the lowest tops. DFT tried 3 of the lowest paths, and a lower one may exist. Moves between sites and conformers are taken to be faster than the step. One calculator jumped between all these structures, which is the likely cause of any warning on its trajectory's energy.", "known_errors": ["Against 15 barriers of small molecules on Ru, Rh, Ir and NiAl, derived from measurements (three are those of functionals that match molecular beams, one of them RPBE), the mean absolute error was 0.41 eV (46% of the mean size) in rev-vdW-DF2, 0.50 (55%) in r²SCAN+rVV10, 0.35 (39%) in optB88-vdW and 0.16 (18%) in RPBE. On average rev-vdW-DF2 put the 7 from the gas 0.56 eV (77%) too low, the 5 splittings on the surface 0.29 eV (31%) too low and the 3 recombinations 0.28 eV (22%) too high. In rev-vdW-DF2, 29 differences between them of over 0.2 eV (0.87 on average) were 58% off, and 86% had the right sign. So rev-vdW-DF2 missed our pass mark (0.2 eV and 25%, with differences under 50% off and 85% right in sign). RPBE met it. Trends between faces are barely tested. No measured case had a halogen, a precursor or a large ligand, or was on Mo or a silicide.", "A random 162 steps were searched again on PET-MAD alone, about three times as hard and from another seed. In rev-vdW-DF2 its top was over 0.1 eV lower (about 14% of a typical barrier) in 24, and that much higher in 11. Only 10 of the lower ones were converged saddles that lead to the products, and those were at most 0.5 eV lower.", "As a test of the program alone, VASP made r²SCAN+rVV10 single points on the same structures for 1099 steps of smaller fragments without spin. Its barriers differed from our DFT code's by a mean 0.004 eV (0.6% of their mean size), and by at most 0.03."], "outcome": "The top is a saddle that was converged on DFT's forces, with a negative curvature along its mode. DFT relaxations from its two sides gave the structures before and after it. Those could stop at 0.05 eV/Å, so either may be a shelf and no true minimum.", "top_above_the_reactants_eV": {"rev-vdW-DF2": 0.73, "r²SCAN+rVV10": 0.63, "optB88-vdW": 0.81, "RPBE": 0.8, "range": "0.18 eV, 24% of their mean size (0.18 eV without RPBE)"}, "reaction_energy_eV": {"rev-vdW-DF2": 0.11, "r²SCAN+rVV10": -0.11, "optB88-vdW": 0.18, "RPBE": 0.22, "range": "0.33 eV, 213% of their mean size (0.29 eV without RPBE)", "signs": "differ"}, "rates": {"about": "By transition-state theory, at kT/h over the highest in free energy of the top and the two sides, with no tunnelling, diffusion or count of equivalent paths. Where two fragments meet, a constant is per site, and is to be multiplied by both coverages. The adsorbate's atoms vibrate harmonically on a rigid slab, with imaginary modes and those under 50 cm⁻¹ raised to that, which understates the entropy of what is loosely bound.", "°C": [200, 300, 400], "forward": {"rev-vdW-DF2_zero_point_change_to_the_top_eV": -0.14, "rev-vdW-DF2_prefactor_over_the_top_at_300_°C_per_s": "3.3e+12", "log10_rate_constant_per_s": {"rev-vdW-DF2": [6.2, 7.3, 8.2], "r²SCAN+rVV10": [7.3, 8.2, 8.9], "optB88-vdW": [5.3, 6.6, 7.5], "RPBE": [5.4, 6.7, 7.6], "range": [2.0, 1.6, 1.4], "range_without_RPBE": [2.0, 1.6, 1.4]}}, "backward": {"rev-vdW-DF2_zero_point_change_to_the_top_eV": -0.03, "rev-vdW-DF2_prefactor_over_the_top_at_300_°C_per_s": "7.4e+12", "log10_rate_constant_per_s": {"rev-vdW-DF2": [6.6, 7.7, 8.5], "r²SCAN+rVV10": [5.2, 6.6, 7.6], "optB88-vdW": [6.4, 7.6, 8.4], "RPBE": [6.9, 8.0, 8.8], "range": [1.7, 1.4, 1.2], "range_without_RPBE": [1.4, 1.1, 0.9]}}}, "in_rev-vdW-DF2": {"apart": {"CH2CH*": "C to 1 Co and 1 Si; C to 1 Co", "C2H2*": "C to 1 Co and 1 Si (×2)", "H*": "H to 1 Co and 1 Si"}, "along_the_path": {"before": {"eV_against_the_top_on_the_structures_mesh": -0.04, "parting_C3–H5_Å": 1.2, "bonded": "C to 1 Co and 1 Si (×2); H to 1 Co"}, "top": {"eV_against_the_top_on_the_structures_mesh": 0.0, "parting_C3–H5_Å": 1.45, "bonded": "C to 1 Co and 1 Si (×2); H to 1 Co"}, "after": {"eV_against_the_top_on_the_structures_mesh": -0.24, "parting_C3–H5_Å": 2.14, "bonded": "C to 1 Co and 1 Si (×2); H to 1 Co and 1 Si"}}, "at_the_top": {"bonds_to_the_slab_Å": {"C1–Si(s)": [1.86], "C1–Co(s)": [2.02], "C3–Si(s)": [1.94], "C3–Co(s)": [2.02], "H5–Co(s)": [1.58]}, "own_bonds_Å": {"C1–H2": 1.09, "C1–C3": 1.46, "C3–H4": 1.1}, "bader_charge_e": -1.47, "bader_charges_e": {"C1": -0.83, "H2": 0.06, "C3": -0.72, "H4": 0.08, "H5": -0.05}, "work_function_eV": {"clean": 5.09, "with_it": 4.72}, "d_band_centre_of_the_bonded_atoms_when_clean_eV": -1.17, "largest_move_of_a_slab_atom_Å": 0.28, "wavenumbers_cm-1": "656i 279 357 466 539 643 663 771 948 1015 1129 1158 1738 3010 3052", "structure_Å": "C1 0.00 0.00 1.49; H2 0.45 0.60 2.29; C3 -1.37 -0.49 1.57; H4 -1.91 -0.54 2.53; H5 -2.27 0.58 1.19; Co(s) -1.18 0.87 0.09; Si(s) 0.82 -0.77 0.01; Si(s) -1.62 -1.72 0.09"}}, "run_times": ["a search for a fragment's poses with the learned potential PET-MAD (95 atoms): 226 s on 16 vCPUs (AMD EPYC).", "a search for a step's saddles with the learned potential PET-MAD (95 atoms): 1,504 s on 16 vCPUs (AMD EPYC).", "rev-vdW-DF2 search for a saddle and its ends in our DFT code, with the learned potential PET-MAD choosing the steps (95 atoms): 550 s on 16 vCPUs (AMD EPYC).", "rev-vdW-DF2 relaxation of a slab in our DFT code (90 atoms): 25 s on 16 vCPUs (AMD EPYC).", "rev-vdW-DF2 single point on a slab in our DFT code, with a search for lower electronic states, 3 runs (90 to 95 atoms): 28 to 293 s each on 16 vCPUs (AMD EPYC).", "r²SCAN+rVV10 single point on a slab in our DFT code, with a search for lower electronic states, 2 runs (90 to 95 atoms): 130 to 234 s each on 16 vCPUs (AMD EPYC, Intel Xeon).", "optB88-vdW single point on a slab in our DFT code, with a search for lower electronic states, 2 runs (90 to 95 atoms): 46 to 53 s each on 16 vCPUs (Intel Xeon).", "RPBE single point on a slab in our DFT code, with a search for lower electronic states, 2 runs (90 to 95 atoms): 50 to 80 s each on 16 vCPUs (Intel Xeon).", "searches for saddles and their ends with a learned potential, and not DFT (95 atoms): 31 s on one shared H100.", "rev-vdW-DF2 force constants of an adsorbate by finite differences in our DFT code (95 atoms): 798 s on 16 vCPUs (Intel Xeon)."]}